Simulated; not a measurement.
{"formula": "CdS", "space_group": "P6_3mc", "property": "the optical frequencies, with the atoms that move in each", "method": {"name": "lattice dynamics at Γ, starting from the crystal as relaxed in PBEsol", "program": "our DFT code", "run_in": "PBEsol", "as_run": ["Our DFT code calculated the vibrations at Γ by perturbation theory in PBEsol, for the relaxed crystal."], "in_general": "The harmonic frequencies at the zone centre of the primitive cell are calculated in the ground state's own method and magnetic order, for a metal or an insulator. They leave out the longitudinal shift, anharmonicity and the rest of the zone, so they can't show that a crystal is stable. Against 15 or more crystals' measurements, r²SCAN's and HSE06's highest frequency was typically 2 or 3% off, more if soft. Our DFT code gives the force constants, or VASP the forces on displaced atoms, from which our own scripts take them. The scripts impose the crystal's symmetry and the acoustic sum rule, and find the modes."}, "notes": ["Our DFT code calculated the vibrations at Γ by perturbation theory in PBEsol, for the relaxed crystal."], "structure": {"cell": {"a": 4.126, "c": 6.704}, "sites": [["Cd", "2b", "1/3", "2/3", 0], ["S", "2b", "1/3", "2/3", 0.3771]], "relaxed_in": "PBEsol", "starting_structure": "a measured one from the Crystallography Open Database"}, "values": {"lowest_optical_vibration_at_Γ_in_cm⁻¹": 42, "highest_vibration_at_Γ_without_the_longitudinal_shift_in_cm⁻¹": 295}, "notes_on_the_results": {"notes": ["Optical vibrations at Γ in cm⁻¹, each with the element that has the largest share of its kinetic energy: 42 (×2, 83% Cd), 132 (97% Cd), 228 (78% S), 237 (×2, 78% S), 249 (×2, 83% S), 295 (97% S). In a polar crystal these are the transverse frequencies.", "Each element's frequency in cm⁻¹, if one of its atoms moved in every primitive cell, all in step, with the other atoms held, as a root mean square over sites and directions: Cd 115 and S 230. The root mean square of all the frequencies at Γ, with the three acoustic ones as zero, is 182 cm⁻¹."]}, "run_times": {"this_calculation": ["Our DFT code, PBEsol DFPT Γ-point phonons with their ground state (4 atoms, 320 k-points): 18 s on 4 vCPUs (Intel Xeon).", "Our DFT code, PBEsol DFPT Γ-point phonons with their ground state (4 atoms, 1,152 k-points): 27 s on 16 vCPUs (Intel Xeon).", "Together these used 8.4 vCPU-minutes."]}}